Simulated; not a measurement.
{"material": "Cm ScAl₃N₄(010) on P6₃/mmc Ti(10-11), which rearranged", "what": "A dielectric film's permittivity, and the inverse capacitance of its ideal interface, calculated in r²SCAN+rVV10", "check_against_measurements": "The interface capacitance from this method failed its check against measurements, so it is only an ideal, abrupt interface's and shouldn't be taken for a real device's. On six measured capacitors it did worse than guessing, being about 60 m²/F too low for two of amorphous Al₂O₃, for which sapphire stood in, and from 7 too low to 9 too high for the others. The permittivities were far better than guessing, but also missed the bars that were set beforehand: the static one through a few crystals with soft modes, and the electronic one narrowly.", "cell": {"method": "Both lattices are from r²SCAN+rVV10 in VASP, and the electrode is strained to fit the film. This is the pair's smallest fit, whose faces needn't be those that would grow. The learned potential PET-MAD, with D3's dispersion, relaxed 32 placings and chose the endings and how the two lie. r²SCAN+rVV10 in our DFT code then relaxed the stack to 0.01 eV/Å, within any symmetry that it nearly had, and with the electrode's last 3 Å held where that potential left it. The DFT runs have no spin. It wasn't searched for unstable modes, and nothing tests whether the two would react.", "film": {"bulk_lattice_lengths_A": [11.554, 3.202, 5.592], "atoms": 112, "thickness_between_outer_atoms_A": 21.5, "plane_at_the_interface_before_relaxing": "1 Sc and 3 Al and 4 N"}, "electrode": {"bulk_lattice_lengths_A": [2.93, 2.93, 4.638], "atoms": 40, "thickness_between_outer_atoms_A": 10.0, "plane_at_the_interface_before_relaxing": "8 Ti", "strain_in_the_plane": "−4.4% and −4.6%"}, "shortest_distance_across": "1.95 Å, from the electrode's Ti to the film's N"}, "warnings": ["The film is one ordered cell that stands in for an alloy, and its face is named on that cell's axes.", "Some of these results are doubtful; see the notes after them."], "definitions": "The permittivity is along the film's normal. For a film of thickness t, 1/C per area is t/(ε ε₀) plus this one interface's inverse capacitance, and a capacitor's other interface adds its own. t counts from where the film would begin if all its atoms had the density of its middle, and each Å by which that plane is moved into the film adds 11.29/ε m²/F. A negative value only means that the film acts thinner than t. The added oxide thickness is the same quantity in Å of SiO₂. The electrode's imperfect screening is included. A small part of that, the Fermi level's rise within its bands, was worked out from its levels outside the program. Here t counts from 0.71 Å above the electrode's highest atom. Our DFT code's own output counts t from the input's dielectric_boundary, midway between the two sides, and lacks that small part, so it prints another value.", "with_relaxed_ions": {"method": "r²SCAN+rVV10, on 5×3 k-points with 0.15 eV of Gaussian smearing. A charged sheet over the film draws in 3×10¹² electrons per cm², and the values come from a straight line through the potential's change in the film. The ions relax in its field, at 0 K, with the film free along its normal and in shear but clamped in its plane. Constant forces cancel those that the first relaxation left.", "program": "Our DFT code (PAW, 500 eV)", "known_error": "The permittivity was a median of 4% from measurements at room temperature, on 39 crystals, but four of the five measured above 30 came out 18 to 110% too high. The inverse capacitance failed its check, and in trials on about 40 stacks a thicker film, a tighter relaxation or an electrode's finer k-mesh moved it by up to 0.8 m²/F, but for one that then fell into another structure.", "errors_from_the_lines_bend_and_any_leak_alone": {"permittivity": 0.03, "inverse_capacitance_m2_per_F": 0.04}, "static_permittivity": 9.16, "inverse_interface_capacitance_m2_per_F": -1.3, "added_oxide_thickness_A": -0.5}, "with_frozen_ions": {"method": "r²SCAN+rVV10, on 5×3 k-points with 0.15 eV of Gaussian smearing. A charged sheet over the film draws in 3×10¹² electrons per cm², and the values come from a straight line through the potential's change in the film. The ions are frozen.", "program": "Our DFT code (PAW, 500 eV)", "known_error": "The permittivity was 5% too high on average, against 36 measured crystals. This inverse capacitance wasn't compared with measurements. A k-mesh twice as fine moved it by up to 0.3 m²/F on ten electrodes. VASP repeated it within 0.5 on five of the six stacks that had a value in both codes.", "errors_from_the_lines_bend_and_any_leak_alone": {"permittivity": 0.01, "inverse_capacitance_m2_per_F": 0.05}, "electronic_permittivity": 4.8, "inverse_interface_capacitance_m2_per_F": -1.6, "added_oxide_thickness_A": -0.5}, "bulk_crystal": {"method": "The dielectric response of the film's bulk crystal in r²SCAN+rVV10, along the film's normal, at 0 K and in a fixed cell", "program": "our DFT code", "known_error": "Against measurements, the electronic value was 5% too high on average (41 crystals). The static one was a median of 5% off (43), but up to 60% too high where a mode is soft, and over three times too high in rutile.", "pressure_at_this_lattice_GPa": -0.2, "static_permittivity": 9.08, "electronic_permittivity": 4.82}, "structure": {"about": "As relaxed above. The first 112 atoms are the film's.", "cell_in_the_plane_A": [[5.592, 0.0], [0.0, 10.111]], "symbols": "Sc Al Al Al N N N N Sc Al Al Al N N N N Sc Al Al Al N N N N Sc Al Al Al N N N N Sc Al Al Al N N N N Sc Al Al Al N N N N Sc Al Al Al N N N N Sc Al Al Al N N N N Sc Al Al Al N N N N Sc Al Al Al N N N N Sc Al Al Al N N N N Sc Al Al Al N N N N Sc Al Al Al N N N N Sc Al Al Al N N N N Ti Ti Ti Ti Ti Ti Ti Ti Ti Ti Ti Ti Ti Ti Ti Ti Ti Ti Ti Ti Ti Ti Ti Ti Ti Ti Ti Ti Ti Ti Ti Ti Ti Ti Ti Ti Ti Ti Ti Ti", "positions_A": "2.50 4.89 38.49; 4.27 2.60 37.88; 2.80 0.01 38.05; 4.21 7.54 37.98; 4.41 4.36 38.17; 2.66 1.81 38.11; 4.34 9.28 38.42; 2.58 6.80 38.09; -0.17 9.95 36.83; 1.67 7.49 36.64; 5.38 4.99 36.70; 1.63 2.43 36.66; 1.80 9.40 36.66; -0.20 6.94 36.64; 1.51 4.29 36.81; -0.19 1.91 36.59; 2.59 4.93 35.19; 4.50 2.51 34.99; 2.64 -0.06 35.06; 4.44 7.50 35.03; 4.59 4.41 35.05; 2.63 1.91 35.04; 4.38 9.37 35.15; 2.59 7.01 35.03; -0.18 10.00 33.52; 1.71 7.57 33.45; -0.15 5.01 33.48; 1.67 2.46 33.46; 1.81 9.48 33.47; -0.16 6.98 33.46; 1.59 4.33 33.53; -0.18 1.96 33.43; 2.62 4.95 31.90; 4.52 2.53 31.85; 2.65 -0.04 31.87; 4.47 7.51 31.86; 4.62 4.43 31.87; 2.65 1.93 31.86; 4.38 9.38 31.90; 2.61 7.03 31.86; -0.18 10.01 30.29; 1.73 7.59 30.27; -0.14 5.02 30.27; 1.68 2.46 30.26; 1.82 9.49 30.27; -0.14 6.98 30.27; 1.59 4.33 30.28; -0.17 1.98 30.26; 2.62 4.96 28.67; 4.52 2.53 28.66; 2.65 -0.03 28.67; 4.48 7.51 28.68; 4.62 4.44 28.67; 2.65 1.93 28.66; 4.38 9.39 28.68; 2.62 7.04 28.68; -0.18 10.02 27.07; 1.73 7.59 27.08; -0.14 5.02 27.07; 1.68 2.46 27.06; 1.82 9.49 27.08; -0.14 6.98 27.08; 1.59 4.33 27.05; -0.18 1.98 27.06; 2.62 4.95 25.43; 4.52 2.53 25.47; 2.65 -0.03 25.48; 4.47 7.51 25.49; 4.61 4.43 25.47; 2.65 1.93 25.46; 4.37 9.38 25.47; 2.62 7.03 25.50; -0.18 10.01 23.86; 1.72 7.58 23.91; -0.15 5.01 23.86; 1.66 2.46 23.85; 1.81 9.48 23.89; -0.15 6.98 23.90; 1.59 4.33 23.81; -0.19 1.97 23.87; 2.60 4.93 22.16; 4.49 2.51 22.28; 2.64 -0.04 22.28; 4.46 7.50 22.32; 4.60 4.42 22.28; 2.62 1.92 22.25; 4.37 9.37 22.26; 2.62 7.00 22.35; 5.38 9.99 20.63; 1.71 7.55 20.79; -0.17 4.98 20.68; 1.62 2.44 20.65; 1.78 9.46 20.71; -0.15 6.94 20.74; 1.56 4.31 20.51; 5.36 1.95 20.68; 2.52 4.86 18.77; 4.45 2.47 19.08; 2.60 -0.05 19.10; 4.44 7.43 19.18; 4.52 4.37 19.13; 2.57 1.91 19.04; 4.30 9.29 19.07; 2.63 6.89 19.29; 5.28 9.57 17.33; 1.73 7.53 17.82; 5.16 5.01 17.51; 1.57 2.32 17.40; 1.74 9.38 17.58; -0.13 6.95 17.56; 1.32 4.34 16.97; 5.34 1.73 17.56; 4.68 3.85 6.00; 4.68 1.20 6.23; 3.29 2.73 8.14; 3.29 0.09 8.44; 4.66 1.60 10.50; 3.28 3.99 10.80; 3.19 0.38 12.72; 4.67 2.65 13.28; 3.04 4.21 15.51; 4.23 1.76 15.96; 0.48 8.91 6.00; 0.49 6.25 6.23; 4.69 7.79 8.14; 4.69 5.15 8.44; 0.51 6.56 10.67; 4.68 8.95 10.73; 4.73 5.39 13.03; 0.55 7.80 13.18; 4.77 9.45 14.66; 4.09 6.91 15.74; 1.88 3.85 6.00; 1.88 1.20 6.23; 0.50 2.73 8.14; 0.50 0.09 8.44; 1.90 1.58 10.38; 0.50 3.98 10.81; 0.55 0.36 12.51; 1.90 2.88 12.93; 0.31 3.87 15.23; 1.43 1.32 14.79; 3.28 8.91 6.00; 3.28 6.25 6.23; 1.89 7.79 8.14; 1.89 5.15 8.44; 3.31 6.55 10.64; 1.92 8.94 10.68; 1.94 5.45 13.11; 3.27 7.83 13.09; 2.26 9.10 15.69; 1.22 6.36 15.59"}, "notes_on_the_results": {"warnings": ["The electrode's bonds have changed by 0.18 Å rms since it was joined, so it may no longer have the named structure."]}, "run_times": ["structure search with the learned potential PET-MAD and D3 (152 atoms): 363 s on 16 vCPUs (AMD EPYC).", "r²SCAN+rVV10 relaxation of the stack in our DFT code (152 atoms): 646 s on 32 vCPUs (AMD EPYC).", "r²SCAN+rVV10 gating of the stack with frozen ions in our DFT code (152 atoms): 437 s on 32 vCPUs (AMD EPYC).", "r²SCAN+rVV10 gating of the stack with relaxed ions in our DFT code (152 atoms): 1,497 s on 60 vCPUs (Intel Xeon).", "r²SCAN+rVV10 dielectric response of the bulk crystal in our DFT code (8 atoms): 58 s on 16 vCPUs (AMD EPYC)."]}